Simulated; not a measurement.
{"formula": "Co2TiIn", "space_group": "P4/mmm", "property": "Bader charges", "method": {"name": "r²SCAN, with Bader's analysis of the density", "program": "our DFT code", "known_error": "In our tests on over 100 crystals, our DFT code's and VASP's mean charges of an element differed by 0.01 e in the median, and by about 0.3 e at most, in perchlorates, where our DFT code's match a calculation with all the electrons."}, "notes": ["A Bader charge is not an oxidation state: in a salt it's usually smaller, and in an alloy it also counts how the atoms share the space.", "Our own script averages the atoms' charges, and gives any maximum of the density on a bond between two like atoms of a non-metal or metalloid to those atoms.", "Electrons between the atoms, as in an electride, count as an atom's unless the density has a maximum there.", "The remaining notes are on the crystal's structure and ground state.", "r²SCAN puts the magnetic metals Cr, Fe and Co too low in energy beside many of their compounds, so one that has been made can seem unstable, most of all where that element is among its competing phases.", "r²SCAN can give a metal moments that are too large, or that the real one lacks, and can choose the wrong order."], "values": {"mean_charges_e": {"Co": -0.75, "Ti": 1.36, "In": 0.13}, "mean_basin_volumes_Å3": {"Co": 15.0, "Ti": 9.6, "In": 17.4}}, "structure": {"cell": {"a": 3.037, "c": 6.178}, "sites": [["Co", "2g", 0, 0, 0.2211], ["Ti", "1c", 0.5, 0.5, 0], ["In", "1d", 0.5, 0.5, 0.5]], "relaxed_in": "r²SCAN", "starting_structure": "a calculated one from the Open Quantum Materials Database"}, "ground_state": {"method": "r²SCAN", "program": "our DFT code", "energy_above_hull_meV_per_atom": 40, "magnetic_order": "antiferromagnetic"}, "notes_on_the_results": {"notes": ["The remaining notes are on the crystal's structure and ground state.", "The crystal lies 40 meV per atom above another structure of this formula, one from the Materials Project in space group Fm-3m."]}, "run_times": {"this_property": ["Our DFT code, r²SCAN single point with Bader charges (8 atoms, 1,936 k-points, spin-polarised): 38 s on 16 vCPUs (AMD EPYC)."]}}